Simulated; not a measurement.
{"about": "The threshold displacement energy is the least kinetic energy that one atom of a crystal has to be given for a defect to be left behind. It decides which ions and electrons damage the crystal in plasma etching, ion implantation and electron microscopy, and it depends strongly on the direction of the kick. This record gathers one atom's thresholds in all the directions that were calculated, each of which has a record of its own. Simulators of implantation and radiation damage take the mean over directions. The damage may be among any of the crystal's elements, and not only the struck one.", "case": "N, bonded to 4 Al, in AlN (wurtzite structure)", "method": "Born–Oppenheimer molecular dynamics in r²SCAN, in VASP (plane waves to 400 eV, the PAW files Al_GW, N_GW_new, the Γ point alone, no spin, and Gaussian smearing of 0.1 eV), in a cell of 192 atoms at the lattice constants of r²SCAN. One atom of the relaxed crystal is given the kick, and our own velocity Verlet integrator moves the atoms on VASP's forces. Friction on the half of the atoms that lie farthest from the kick stands in for the rest of the crystal. A trajectory ends once every atom is back on a site of its own element, though not necessarily its first one, or once the damage has stopped changing. What is left is then relaxed, and counts as damage if an atom is still out of place and the cell lies over 0.5 eV above the perfect one. The kick is raised in strides of 20%, or more while no atom gets far, and the first stride that leaves damage is halved. Where an atom first went over 1.8 bonds and came back, at under two thirds of the threshold, the kicks 9.5% on either side are tried too.", "limits": "The nuclei are classical and start at rest, with no thermal or zero-point motion, which would blur the threshold. The electrons stay in their lowest state without spin, so excited states and doping play no part. The cell as a whole is neutral, though a vacancy and an interstitial in it can take opposite charges. Damage counts as lasting if it's still there at the end, however small the barrier to its healing, so much of it may not survive at room temperature. A stronger kick doesn't always leave more damage, and a narrow window of damage can be missed between the kicks that were tried, or below them.", "tests_of_the_method": "The cell's size, the friction and the rules for ending a trajectory were tested without DFT, on 180 thresholds in eight classical models of Si, diamond, SiC, GaN, CdTe, quartz and MgO, against longer runs in cells of about 4,000 atoms with no friction, and with the damage relaxed in both. Of the thresholds for any damage, 60% were the same and 86% within 20%, but 8% differed by over a factor of 1.5, and those for a vacancy and an interstitial did about as well. In the same models a search in steps of 9.5% found a lower window of damage in a tenth of the cases, a median 30% lower. The PAW files' errors at short range are from two free atoms' energy in r²SCAN, in VASP at 400 eV, less that with all electrons, in PySCF. Of 24 relaxed vacancy–interstitial pairs that were drawn at random (in Al2O3, AlN, GaAs, Ge, MgO, Si3N4, SiC, SiGe, SiO2), and run for 0.5 ps at about 250 K, 24 lasted. ", "lab_check": "In tetrahedral semiconductors this method passed its check against measurements. It sets r²SCAN's least threshold for a vacancy and an interstitial, over 10 to 16 directions, against one study's least threshold for each atom, as measured by irradiation with electrons: Si in Si, 10.4 against 12.9 eV (−19%, Loferski and Rappaport, Phys. Rev. 111, 432 (1958)); Ge in Ge, 9.52 against 14.5 eV (−34%, Loferski and Rappaport, Phys. Rev. 111, 432 (1958)); C in diamond, 31.1 against 35 eV (−11%, Phys. Rev. B 14, 3690 (1976)); C in SiC (3C), 18 against 21 eV (−14%, Limoge, C. R. Physique 9, 370 (2008)); As in GaAs, 10.4 against 10 eV (+4%, Barry et al., IEEE Trans. Nucl. Sci. 37, 1726 (1990)); P in InP, 10.4 against 8 eV (+30%, Massarani and Bourgoin, Phys. Rev. B 34, 2470 (1986)); Ga in GaN, 23.7 against 19 eV (+25%, IEEE Trans. Nucl. Sci. (2002)). The median error is 19%, against a pass mark of 25%. Of the 13 pairs whose measured values differ by a factor of 1.5 or more, 11 are in the right order, against a mark of 80%, and the error in their log ratios is 32% of those ratios' size, against a mark of 50%. Our rule for an empty site was changed after InP's first results had been seen. That is 7 of the 14 atoms that were planned, and the rest were left out for their cost and their little use in chips. Indium in InP wasn't among them, as its two measurements disagree (3 to 4 eV, and 6.7), but our 10.4 eV is at least 55% over both, and with 6.7 the pairs' order would just miss its mark. Our damage may be among any element and has to last only a picosecond or less, whereas a measurement is put down to one element, and sees only defects that last far longer.", "crystal_in_r²SCAN": {"name": "AlN (wurtzite structure)", "axes_in_which_directions_are_indexed_Å": {"a": [3.103, 0.0, 0.0], "b": [-1.552, 2.687, 0.0], "c": [0.0, 0.0, 4.976]}, "volume_per_atom_Å³": 10.37, "masses_Da": {"Al": 26.98, "N": 14.01}, "shortest_distance_between_the_supercell's_images_Å": 13.6, "the_struck_atom's_bonds_Å": {"Al": [1.89, 1.89, 1.89, 1.9]}, "the_struck_atom's_Bader_charge": -2.4, "mean_Bader_charges": {"Al": 2.4, "N": -2.4}}, "threshold_in_r²SCAN_for_any_lasting_damage": {"least_found": {"eV": 15.0, "direction": "about 3° off [1 0 −1 0], 59° from pointing at a bonded neighbour"}, "mean_over_random_directions": {"eV": 35.9, "standard_error_eV": 6.4, "standard_error_as_percent": 18, "directions": 6}}, "threshold_in_r²SCAN_for_a_vacancy_and_an_interstitial": {"least_found": {"eV": 15.0, "direction": "about 3° off [1 0 −1 0], 59° from pointing at a bonded neighbour"}, "mean_over_random_directions": {"eV": 35.9, "standard_error_eV": 6.4, "standard_error_as_percent": 18, "directions": 6}}, "by_direction_in_r²SCAN": [{"direction": "about 3° off [0 0 0 1], 69° from pointing at a bonded neighbour", "unit_vector": [0.052, 0.008, 0.999], "for_any_lasting_damage_eV": 70.8, "for_a_vacancy_and_an_interstitial_eV": 70.8}, {"direction": "about 3° off [0 0 0 −1], 3° from pointing at a bonded neighbour", "unit_vector": [0.009, 0.052, -0.999], "for_any_lasting_damage_eV": 112.0, "for_a_vacancy_and_an_interstitial_eV": 112.0, "note": "The site that is emptied is one of Al."}, {"direction": "about 3° off [1 1 −2 0], 38° from pointing at a bonded neighbour", "unit_vector": [0.539, 0.842, -0.024], "for_any_lasting_damage_eV": 19.7, "for_a_vacancy_and_an_interstitial_eV": 19.7}, {"direction": "about 3° off [1 0 −1 0], 59° from pointing at a bonded neighbour", "unit_vector": [0.848, 0.528, 0.04], "for_any_lasting_damage_eV": 15.0, "for_a_vacancy_and_an_interstitial_eV": 15.0}, {"direction": "about 3° off the line of one of its bonds, towards that neighbour, 3° from pointing at a bonded neighbour", "unit_vector": [-0.793, -0.518, 0.32], "for_any_lasting_damage_eV": 37.4, "for_a_vacancy_and_an_interstitial_eV": 37.4, "note": "The site that is emptied is one of Al."}, {"direction": "about 3° off the line of one of its bonds, away from that neighbour, 68° from pointing at a bonded neighbour", "unit_vector": [0.845, 0.455, -0.282], "for_any_lasting_damage_eV": 21.6, "for_a_vacancy_and_an_interstitial_eV": 21.6}, {"direction": "random direction 1, along [0.11 0.08 −0.19 −1], 10° from pointing at a bonded neighbour", "unit_vector": [0.1, 0.144, -0.985], "for_any_lasting_damage_eV": 49.1, "for_a_vacancy_and_an_interstitial_eV": 49.1}, {"direction": "random direction 2, along [−0.37 1 −0.63 0.32], 20° from pointing at a bonded neighbour", "unit_vector": [-0.343, 0.884, 0.316], "for_any_lasting_damage_eV": 37.4, "for_a_vacancy_and_an_interstitial_eV": 37.4}, {"direction": "random direction 3, along [0.19 0.81 −1 0.17], 14° from pointing at a bonded neighbour", "unit_vector": [0.176, 0.97, 0.168], "for_any_lasting_damage_eV": 59.0, "for_a_vacancy_and_an_interstitial_eV": 59.0}, {"direction": "random direction 4, along [−1 0.57 0.43 0.55], 33° from pointing at a bonded neighbour", "unit_vector": [-0.86, 0.069, 0.506], "for_any_lasting_damage_eV": 19.7, "for_a_vacancy_and_an_interstitial_eV": 19.7}, {"direction": "random direction 5, along [−0.79 −0.21 1 −0.34], 40° from pointing at a bonded neighbour", "unit_vector": [-0.709, -0.627, -0.322], "for_any_lasting_damage_eV": 28.4, "for_a_vacancy_and_an_interstitial_eV": 28.4}, {"direction": "random direction 6, along [0.45 −1 0.55 0.56], 32° from pointing at a bonded neighbour", "unit_vector": [0.386, -0.769, 0.51], "for_any_lasting_damage_eV": 21.6, "for_a_vacancy_and_an_interstitial_eV": 21.6}], "structures": {"about": "Lengths are in Å, positions are Cartesian, and atoms are counted from 0.", "primitive_cell": {"symbols": ["Al", "Al", "N", "N"], "cell": [[3.1032, 0.0, 0.0], [-1.5516, 2.6875, 0.0], [0.0, 0.0, 4.9755]], "positions": [[0.0, 1.7916, 4.9638], [1.5516, 0.8958, 2.4761], [0.0, 1.7916, 1.8864], [1.5516, 0.8958, 4.3742]]}, "struck_atom_of_the_primitive_cell": 2, "supercell_in_primitive_vectors": [[3, 3, -2], [-3, -3, -2], [1, 5, 0]], "struck_atom_of_the_supercell": {"number": 2, "starts_at": [-3.103, -3.583, -8.065]}}, "run_times": ["a leg of a r²SCAN trajectory in VASP, 188 runs (192 atoms): 216 to 4,183 s each on 32 vCPUs (AMD EPYC, Intel Xeon).", "r²SCAN relaxation after a trajectory, in VASP, 19 runs (192 atoms): 336 to 1,252 s each on 32 vCPUs (AMD EPYC, Intel Xeon)."]}